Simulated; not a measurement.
{"formula": "Sc11Nb3O24", "space_group": "P1", "property": "point defect", "of": {"defect": "interstitial Sc"}, "method": {"name": "r²SCAN supercell at one k-point, searched from several starting structures in PBEsol, relaxed in VASP, given its energies by single points in our DFT code, corrected for its size, and set against HSE06's band edges", "program": "VASP 6.6.1 for the supercells' structures, with our DFT code for their energies, our DFT code for the band edges and the permittivity, and pydefect 0.10.1 for the correction", "known_error": "This sort of defect wasn't checked systematically, but donors' levels deeper than 0.1 eV were 0.4 eV from measured ones on average, and anion vacancies' 0.6 eV; formation energies were 0.5 eV off for Schottky and Frenkel pairs, nearly all in halides, and a like calculation of neutral oxygen vacancies was 0.8 eV off. All those tests but the oxygen vacancies' had VASP's energies for the supercells, and not our DFT code's. The cells weren't relaxed again in our DFT code, which would usually change the energies only slightly. A capture's relaxation and emission peak are more sensitive to that."}, "notes": ["Charges from +3 to +1 were calculated, in a supercell of 114 atoms whose images lie 9.3 Å apart. There, at one mean-value k-point, away from Γ, VASP relaxed ten defect structures with PBEsol, and then, with r²SCAN, the best at each charge that the defect held. A relaxation stops, often at its first step in the second functional, once it is predicted to gain under 4 meV more in the first or 8 meV in the second, and that gain is counted. One that runs out of steps may have up to 50 meV left. The size correction (after Kumagai and Oba) uses a static permittivity of 25 to 35 by axis.", "Where Sc has a partly filled d or f shell, its levels are less sure, since r²SCAN misplaces such a shell.", "Each charge's spin was chosen at a k-point that splits degenerate levels, and in PBEsol unless another came close there, so a higher one may be the true one. Only its likeliest places were calculated, so a lower one may have been missed. Only the nearest neighbours are listed, so longer bonds may be left out. In such a compound of Nb, HSE06's gap may be too wide as well as too narrow, and the levels' depths err with it. The edges' error also passes into the formation energies of charged states, and of those with a shallow or localised carrier.", "The remaining notes are on the crystal's structure and ground state.", "In a wide-gap oxide of Ti, V, Nb, Ta, Mo or W, the gap in r²SCAN is typically 0 to 15% below the measured edge of absorption, by our tests."], "caution": "Some of these results are doubtful; see the notes after them.", "values": {"host_band_gap_eV": 4.8, "stable_charges": [3, 2, 1, 0], "further_charges_may_be_stable": true, "transition_levels": [{"charges": "+3/+2", "above_valence_band_eV": 3.85, "below_conduction_band_eV": 0.95}, {"charges": "+2/+1", "above_valence_band_eV": 4.5, "below_conduction_band_eV": 0.3}, {"charges": "+1/0", "above_valence_band_eV": null, "below_conduction_band_eV": null}], "formation_energy_with_fermi_level_at_valence_band_top_eV": {"+3": -7.75, "+2": -3.91, "+1": 0.59, "0": null}, "formation_energy_with_fermi_level_in_mid_gap_eV": -0.56, "growth_for_these_energies": {"favours_the_defect": "most", "chemical_potentials_from_elements_at_0_K_eV": {"Sc": -3.78}, "in_equilibrium_with": ["the phases into which the crystal would decompose, in its place", "solid Sc₂O₃ from the Materials Project", "solid ScNbO₄ from the Materials Project", "solid ScNb₃O₆ from our own calculations"]}, "opposite_growth": {"chemical_potentials_from_elements_at_0_K_eV": {"Sc": -7.99}, "in_equilibrium_with": ["the phases into which the crystal would decompose, in its place", "O₂ gas at 1000 K and 1 bar", "solid Sc₂O₃ from the Materials Project"], "adds_to_formation_energy_eV": 4.21}, "unpaired_electrons": {"+3": 0, "+2": 1, "+1": 2}, "capture_of_a_carrier": {"charge_before": 2, "captures": "hole", "zero_phonon_line_eV": 3.85, "relaxation_energy_eV": 0.78, "mean_phonon_energy_meV": 77, "huang_rhys_factor": 10.2, "classical_barrier_to_nonradiative_capture_eV": 2.98, "emission_peak_if_radiative_eV": 3.06, "emission_width_at_300_K_eV": 0.61}}, "structure": {"cell": {"a": 7.866, "b": 7.887, "c": 7.921, "alpha": 71.33, "beta": 72.25, "gamma": 72.31}, "sites": [["Sc", "1a", 0, 0, 0], ["Sc", "1a", 0.02, 0.7955, 0.6767], ["Sc", "1a", 0.1776, 0.3567, 0.8835], ["Sc", "1a", 0.2123, 0.1602, 0.5556], ["Sc", "1a", 0.3159, 0.971, 0.2177], ["Sc", "1a", 0.4994, 0.4954, 0.4864], ["Sc", "1a", 0.5347, 0.2833, 0.176], ["Sc", "1a", 0.6789, 0.8613, 0.3817], ["Sc", "1a", 0.7099, 0.6495, 0.0634], ["Sc", "1a", 0.8231, 0.4649, 0.7112], ["Sc", "1a", 0.8914, 0.1789, 0.3511], ["Nb", "1a", 0.0995, 0.5815, 0.2858], ["Nb", "1a", 0.3928, 0.6759, 0.8419], ["Nb", "1a", 0.6062, 0.0791, 0.7762], ["O", "1a", 0.0194, 0.2416, 0.7842], ["O", "1a", 0.0208, 0.3498, 0.4033], ["O", "1a", 0.0982, 0.1642, 0.1095], ["O", "1a", 0.1123, 0.9897, 0.4583], ["O", "1a", 0.1904, 0.8041, 0.1544], ["O", "1a", 0.2032, 0.8935, 0.7818], ["O", "1a", 0.2502, 0.5063, 0.0333], ["O", "1a", 0.2794, 0.5882, 0.6887], ["O", "1a", 0.3298, 0.4332, 0.3643], ["O", "1a", 0.3787, 0.2137, 0.6912], ["O", "1a", 0.4371, 0.0641, 0.3713], ["O", "1a", 0.4749, 0.1511, 0.0073], ["O", "1a", 0.52, 0.7443, 0.285], ["O", "1a", 0.5157, 0.8382, 0.8952], ["O", "1a", 0.588, 0.6626, 0.6169], ["O", "1a", 0.6056, 0.4887, 0.9466], ["O", "1a", 0.6918, 0.3027, 0.6441], ["O", "1a", 0.6911, 0.4024, 0.2686], ["O", "1a", 0.742, 0.9841, 0.5552], ["O", "1a", 0.7774, 0.0793, 0.1919], ["O", "1a", 0.8303, 0.9384, 0.8685], ["O", "1a", 0.8809, 0.7072, 0.1903], ["O", "1a", 0.9333, 0.5636, 0.8676], ["O", "1a", 0.9698, 0.6586, 0.5079]], "relaxed_in": "r²SCAN", "starting_structure": "a calculated one from the Materials Project"}, "ground_state": {"method": "r²SCAN", "program": "our DFT code", "energy_above_hull_meV_per_atom": 8, "magnetic_order": "none"}, "notes_on_the_results": {"notes": ["Aligned by the mean electrostatic potential, HSE06's valence-band top lies 0.67 eV below r²SCAN's, and its conduction-band bottom 0.46 eV above r²SCAN's, whose gap is 3.67 eV with the supercell's settings. Unless it is said below, a deep level stays put while those edges move, so its depth changes by that edge's shift.", "The formation energies and levels are from single points in our DFT code with r²SCAN, at the same k-point, on the structures that VASP relaxed: the perfect cell's and the defect's at charges of +3, +2 and +1. The elements' energies are our DFT code's too, as the chemical potentials are. The structures, the spins, the orbitals that decide which states count, the band masses and the relaxation that follows a capture are VASP's. So are r²SCAN's own gap and band edges above, and the energy by which the perfect crystal traps a carrier, which therefore compares only roughly with the energies here.", "The level (+1/0) isn't given: a further electron may well be held like the one before it, but this method can't show how deeply. It isn't known whether the defect can turn negative.", "At a charge of +3, it has 6 O at 2.01 to 2.07 Å. At a charge of +2, with one unpaired electron and 78% of the atoms' spin on one Nb, it has 6 O at 2.02 to 2.04 Å. At a charge of +1, with two unpaired electrons and 75% of the atoms' spin on two Nb, it has 6 O at 2.06 to 2.11 Å.", "These energies put the crystal 8 meV per atom above its competing phases of other formulas, which is within the functional's error, so it is taken as level with them, which narrows the chemical potentials' range or fixes them. From its element at 0 K, whatever else that would form, it costs 3.78 eV less.", "At a charge of +2 the defect can capture a hole from the valence-band top, which frees 3.85 eV. The atoms then move, by 1.7 amu^½ Å in mass-weighted distance, and give 0.78 eV to phonons, so the emission peaks at 3.06 eV. Of that relaxation, 0.26 eV is the correction for the cell's size, mostly for the ions' polarisation beyond it. The motion and its forces are only those within the cell. By the forces that set off that motion, the phonons' mean energy is 77 meV, and so the Huang–Rhys factor is 10. That makes the band 0.58 eV wide at half its height in the cold, and 0.61 eV at 300 K. The two states' parabolas cross 3.0 eV up, which is the classical barrier to capture without light. Any error in HSE06's gap passes into these energies. Stiff modes rule the phonons' mean energy, so the Huang–Rhys factor is a lower bound. The hole is taken from its band's edge, though by this method it first traps itself in this crystal, by 0.62 eV, which would lower the zero-phonon line by as much. In our tests in GaN, this method's emission peaks were 0.15 to 0.9 eV too low.", "These numbers aren't settled, and are only for information. With the Fermi level at the valence-band top, the formation energy came out at 5.32 eV or less at a charge of 0. A bound isn't a run's energy, but that of the next charge with a weakly bound carrier added.", "O₂ is taken as no richer than at 1000 K and 1 bar, and all else is at 0 K. With the Fermi level less than 2.58 eV above the valence-band top its energy is below zero, so it would form until it had pushed the Fermi level back."]}, "run_times": {"this_property": ["Our DFT code, r²SCAN single point (38 atoms, 3×3×3 k-mesh): 71 s on 4 vCPUs (AMD EPYC).", "Our DFT code, HSE06 single point with band energies (38 atoms, 12 k-points, bands at 3 k-points): 5.1 min on 16 vCPUs (Intel Xeon).", "Our DFT code, r²SCAN single point with band energies (38 atoms, 60 k-points, bands at 4 k-points): 29 s on 16 vCPUs (AMD EPYC).", "Our DFT code, r²SCAN DFPT Γ-point phonons, permittivity and Born charges with their ground state (38 atoms, 3×3×3 k-mesh, further k-points of its own for the field's response): 4.9 min on 16 vCPUs (AMD EPYC).", "pydefect, finite-size charge corrections, 15 runs: 2 to 4 s each on 4 vCPUs, summing to 45 s.", "Our DFT code, r²SCAN single point, 4 runs (1 k-point): from 63 s (115 atoms, charged cell) to 2.6 min (115 atoms, spin-polarised, charged cell) on 4 vCPUs (Intel Xeon), summing to 7.0 min.", "Its runs, timed or not, include those on the perfect crystal, and any on an element, but not those behind its hull of competing phases."]}}